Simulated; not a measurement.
{"formula": "HfRuRh2B", "space_group": "P4/mmm", "property": "Mössbauer parameters", "of": {"nucleus": "99Ru"}, "method": {"name": "r²SCAN", "program": "dft", "known_error": "In our tests its isomer shifts missed 11 measured ones by 0.06 mm/s on average, of a range of 1.9."}, "notes": ["The parameters are for atoms at rest. Velocities are for the γ ray of 89.4 keV. The coupling is eQVzz, for the excited level's tabulated quadrupole moment Q of +231 mb (Stone, IAEA, INDC(NDS)-0833, 2021).", "The isomer shift is against Ru metal, from the density at the nucleus by a straight line that is fitted to the measured shifts of 11 sites. Four of those are complex ions, which we calculated in salts of our own choice. We haven't compared this nucleus's calculated couplings with measured ones.", "Spin–orbit coupling is left out, which can move the gradients at and beside Hf. In our tests it moved some heavy elements' by next to nothing, and Bi's in Bi₂Se₃ by over half."], "values": {"sites": {"Ru": {"isomer_shift_mm_per_s": -0.31, "quadrupole_coupling_mm_per_s": -0.47, "Vzz_1e21_V_per_m2": -6.1, "asymmetry": 0, "Vzz_axis": "along c (towards a neighbouring B)"}}}, "structure": {"cell": {"a": 4.077, "c": 4.122}, "sites": [["Hf", "1a", 0, 0, 0], ["Ru", "1c", 0.5, 0.5, 0], ["Rh", "2e", 0, 0.5, 0.5], ["B", "1d", 0.5, 0.5, 0.5]], "relaxed_in": "r²SCAN", "starting_structure": "a calculated one from the Alexandria database"}, "ground_state": {"method": "r²SCAN", "program": "dft", "energy_above_hull_meV_per_atom": 66, "magnetic_order": "none"}, "notes_on_the_results": {"notes": ["By Löwdin's projections, Ru's d orbitals hold 7.39 electrons, and dxy + dx²−y² − (dxz + dyz)/2 − dz² is +0.31, with z along the axis of Vzz. These counts move charge from anions to cations, so they compare only between sites with like neighbours, and to about 0.03 electron. A positive imbalance makes Vzz more positive, but uneven p orbitals, which aren't counted, often outweigh it."]}, "run_times": {"this_property": ["r²SCAN single point with electric field gradients, 2 runs (5 atoms): 31 s (2,662 k-points) and 42 s (5,488 k-points) on 4 vCPUs (Intel Xeon).", "r²SCAN single point (5 atoms, 1,296 k-points): 20 s on 4 vCPUs (Intel Xeon).", "Together these used 6.2 vCPU-minutes."]}}